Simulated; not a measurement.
{"formula": "YPSe3S", "space_group": "P-1", "property": "doping limits", "method": {"name": "r²SCAN+rVV10 supercells of the charged native defects, at one k-point, corrected for their size, and set against HSE06's band edges", "program": "VASP 6.6.1, with our DFT code for the band edges and the permittivity, and pydefect 0.10.1 for the correction", "known_error": "Where two crystals' limits differed by 0.75 eV or more, the one with the lower value had reached the higher measured carrier density in 26 of 26 p-type pairs, mostly against three oxides, and 36 of 47 n-type ones, and in wide gaps the limits can be too hopeful by 0.7 eV or more."}, "notes": ["A limit is the Fermi level at which the first of these native defects costs nothing, and says nothing of whether a dopant dissolves or is shallow.", "The remaining notes are on the crystal's structure and ground state.", "The gap in r²SCAN+rVV10 is typically 20 to 30% too narrow, by our tests."], "caution": "The crystal's structure or ground state is in some doubt; see the notes after the results.", "structure": {"cell": {"a": 6.664, "b": 6.819, "c": 7.162, "alpha": 84.92, "beta": 88.39, "gamma": 80.21}, "sites": [["Y", "2i", 0.2122, 0.1963, 0.0662], ["P", "2i", 0.3076, 0.7704, 0.7986], ["Se", "2i", 0.0753, 0.0421, 0.7341], ["Se", "2i", 0.1225, 0.533, 0.7679], ["Se", "2i", 0.4276, 0.2614, 0.3846], ["S", "2i", 0.3949, 0.7772, 0.0727]], "relaxed_in": "r²SCAN+rVV10", "starting_structure": "a calculated one from the Open Quantum Materials Database"}, "values": {"host_band_gap_eV": 2.15, "p_type_limit_above_valence_band_eV": null, "n_type_limit_below_conduction_band_eV": null, "growth_for_these_limits": "the best for each doping"}, "ground_state": {"method": "r²SCAN+rVV10", "program": "our DFT code", "energy_above_hull_meV_per_atom": 15, "magnetic_order": "none"}, "notes_on_the_results": {"notes": ["The limits are from vacancies of Y, P, Se and S; the vacancy of a whole PSe₃S ion; interstitial Y, P, Se and S; the antisites S on Y, S on P, Se on Y, Se on P, Y on S, Y on Se, P on Y, Y on P, P on S and P on Se. Net charges are in brackets, with any spin. With its electrons paired, each is taken at its usual charges, or, if it has none, at growing charges of both signs, up to one that is too great for it, and beyond 4 only as far as its ions' full charges lead. Unpaired electrons are tried where one of those states has a level for them. A listed state needn't be the defect's stable one anywhere in the gap, and at a high charge may include carriers that the host traps beside it. No molecular ion was calculated as an interstitial. The supercell has 48 atoms, and its images lie 11.0 Å apart. There, at one mean-value k-point, away from Γ, VASP relaxed 107 defect structures with PBEsol, and then, with r²SCAN+rVV10, each defect's best at each charge that it held. A relaxation stops, often at its first step in the second functional, once it is predicted to gain under 4 meV more in the first or 8 meV in the second, and that gain is counted. One that runs out of steps may have up to 50 meV left. The size correction (after Kumagai and Oba) uses a static permittivity of 5.5 to 10.8 by axis.", "Aligned by the mean electrostatic potential, HSE06's valence-band top lies 0.30 eV below r²SCAN+rVV10's, and its conduction-band bottom 0.27 eV above r²SCAN+rVV10's, whose gap is 1.58 eV with the supercell's settings. The chemical potentials are bounded by the crystal's competing phases, calculated in our DFT code with r²SCAN+rVV10 at 0 K. Any lower form of its own formula is ignored. These energies put the crystal 15 meV per atom above its competing phases of other formulas, which is within the functional's error, so it is taken as level with them, which narrows the chemical potentials' range or fixes them.", "p-type limit: not settled, since the whole cell rearranged around interstitial P (5+), S on Y (+), one form of S on Y (3+), S on Y (2+) and one form of Y on Se (3+), which might pin first. The structures that did settle put it at −0.18 eV or more, counted from the valence-band top into the gap. Only with the Fermi level at that value would interstitial Y (3+) cost nothing. This is with chemical potentials, counted from the elements at 0 K, of −5.77 eV for Y, −0.19 eV for P, 0.00 eV for Se and −0.36 eV for S, in equilibrium with elemental Se, solid YPSe₄ (structure by analogy), solid YPS₄ from the Materials Project and solid P₂Se₇ (structure by analogy). The limit depends on how stable solid YPSe₄ and solid P₂Se₇ really are, for which only a predicted structure was used.", "In that growth, with the Fermi level at the valence-band top, the formation energies, in the order in which the donors would pin it, are 0.55 eV for interstitial Y (3+), 0.89 eV for Se on Y (3+), 0.62 eV for P on Y (2+), 0.63 eV for Se on Y (2+, spin 1/2), 0.97 eV for P on Y (3+, spin 1/2), 0.65 eV for the Se vacancy (2+), 1.31 eV for the S vacancy (3+, spin 1/2), 0.91 eV for the S vacancy (2+), 0.54 eV for Se on Y (+), 1.77 eV for Y on Se (3+), 1.22 eV for interstitial Y (2+, spin 1/2), 1.87 eV for S on Y (3+), 0.68 eV for P on Y (+, spin 1/2), 0.75 eV for the Se vacancy (+, spin 1/2), 1.07 eV for the S vacancy (+, spin 1/2), 1.25 eV for Se on P (+), 2.78 eV for Y on Se (2+, spin 1/2), 1.70 eV for S on P (+) and 3.49 eV for Y on Se (+). Where a defect costs more at a greater charge, by these energies it never takes that charge with the Fermi level in the gap. For the PSe₃S vacancy (3+), Y on S (+), Y on S (3+), Y on S (5+), a lower form of Y on Se (+) and Y on Se (5+) there is only a rough estimate from PBEsol, by which each would pin the Fermi level later. Interstitial Y (3+) has 1 S at 2.78 Å, 5 Se at 2.86 to 3.04 Å and 1 P at 3.30 Å.", "n-type limit: not settled, since the whole cell rearranged around S on Y (5−) and Se on Y (5−), which might pin first. The structures that did settle put it at −0.09 eV or more, counted from the conduction-band bottom into the gap. Only with the Fermi level at that value would the Y vacancy (3−) cost nothing. This is with chemical potentials, counted from the elements at 0 K, of −5.26 eV for Y, 0.00 eV for P, −0.17 eV for Se and −0.54 eV for S, in equilibrium with elemental P, solid YPSe₄ (structure by analogy), solid YPS₄ from the Materials Project and solid Y₂S₃ from the Materials Project.", "In that growth, with the Fermi level at the conduction-band bottom, the formation energies, in the order in which the acceptors would pin it, are 0.27 eV for the Y vacancy (3−), 0.74 eV for the Y vacancy (2−, spin 1/2), 1.43 eV for Se on Y (3−), 1.08 eV for Se on Y (2−, spin 1/2), 0.55 eV for P on S (−), 1.82 eV for S on Y (3−), 1.30 eV for S on Y (2−, spin 1/2), 0.70 eV for P on Se (−), 1.44 eV for Y on P (2−), 1.56 eV for interstitial Se (2−), 3.42 eV for the P vacancy (4−, spin 1/2), 1.71 eV for interstitial S (2−), 0.87 eV for Se on Y (−), 4.64 eV for the P vacancy (5−), 1.32 eV for S on Y (−), 1.77 eV for interstitial Se (−, spin 1/2), 2.12 eV for Y on P (−, spin 1/2) and 3.08 eV for Y on Se (−). Where a defect costs more at a greater charge, by these energies it never takes that charge with the Fermi level in the gap. For Y on S (−), Y on S (3−) and Y on Se (3−) there is only a rough estimate from PBEsol, by which each would pin the Fermi level later. Around the Y vacancy (3−), its 2 nearest S (at first 2.80 to 2.91 Å away) move about 0.3 Å outwards, its 5 nearest Se (at first 2.83 to 2.99 Å away) move by up to 0.4 Å outwards and 0.2 Å inwards, and its nearest P (at first 3.42 Å away) moves about 0.05 Å inwards.", "The S vacancy (2−), the S vacancy (−), the Se vacancy (2−), the Se vacancy (−) and interstitial S (−) are left out, since each doesn't hold that charge here, and gives electrons to the conduction band or to distant atoms. Whether a defect holds a charge was tested only in PBEsol or r²SCAN, so a state that is left out might be held with the Fermi level between r²SCAN's band edge and HSE06's.", "The remaining notes are on the crystal's structure and ground state.", "Another structure of this formula, one from OQMD in space group P-1 too but with its atoms arranged differently, lies 13 meV per atom below the crystal."]}, "run_times": {"this_property": ["Our DFT code, r²SCAN single point (12 atoms, 36 k-points): 11 s on 4 vCPUs (AMD EPYC).", "Our DFT code, r²SCAN single point (12 atoms, 140 k-points): 12 s on 16 vCPUs (AMD EPYC).", "Our DFT code, r²SCAN single point with band energies, 2 runs (12 atoms, 36 k-points): 9 s (bands at 66 k-points) and 17 s (bands at 126 k-points) on 16 vCPUs (AMD EPYC).", "Our DFT code, r²SCAN single point with band energies, 3 runs (12 atoms): from 16 s (60 k-points, bands at 4 k-points) to 18 s (36 k-points, bands at 15 k-points) on 4 vCPUs (AMD EPYC), summing to 51 s.", "Our DFT code, HSE06 single point with band energies (12 atoms, 36 k-points, bands at 5 k-points): 3.5 min on 16 vCPUs (AMD EPYC).", "Our DFT code, r²SCAN DFPT Γ-point phonons, permittivity and Born charges with their ground state (12 atoms, 48 k-points, further k-points of its own for the field's response): 71 s on 16 vCPUs (Intel Xeon).", "pydefect, finite-size charge corrections, 144 runs: 2 to 3 s each on 4 vCPUs, summing to 6.7 min.", "Its runs, timed or not, include those on the perfect crystal, and any on an element, but not those behind its hull of competing phases."]}}